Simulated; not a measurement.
{"formula": "Ba4CaZr5O15", "space_group": "Cmmm", "property": "orbital make-up of the electronic states", "method": {"name": "r²SCAN, with Löwdin's projections of the states", "program": "our DFT code", "known_error": "In our tests on 61 crystals, our DFT code and VASP agreed within 0.05 eV on a centre and 1 point on a share nine times in ten, but another choice of orbitals often changes a share by 10 to 60% of itself, and typically moves a centre by 0.1 eV, or by 0.3 for an early metal's d and 0.7 for a metal's p."}, "notes": ["Our DFT code projects the states on free atoms' orbitals, made orthogonal by Löwdin's method, and our own script averages over energy, so counts and shares are approximate.", "A shell's centre is the mean energy of the middle 80% of its filled states, over all its element's atoms, and its marks are the means around their 10% and 90% points. Its count includes its share of the bonds, so a formally empty shell has one too.", "What a shell has below the lowest energy that is counted, as in the 2s bands of N, O and F, is left out, so its count can be short.", "Energies are from the valence-band top, and states are counted down to −12 eV, or −17 for Ba 5p. A shell may have gaps between its marks, so its centre is a mean and needn't be a level. Weight in a distant band can pull a mark far out, and the centre too.", "The shares of the highest filled and the lowest empty state are means over any states that are degenerate with them. Those within 0.3 eV can differ, since a flatter band nearby can outweigh that state.", "The rest of the states lies in shells that aren't named, such as most elements' outer s, or in no orbital, as between the atoms. Most metals' empty p shells aren't projected on, so their neighbours' counts and shares take in part of that weight.", "The empty d shells of Ba and Ca are projected on for the shares, and not for the counts.", "The d shells of Ba and Ca are wide enough to take in part of the neighbours' states, so their weight in the filled states can be too high.", "These states are calculated without spin–orbit coupling, which would split Ba 5p.", "The remaining notes are on the crystal's structure and ground state.", "The gap in r²SCAN is typically 20 to 30% too narrow, by our tests."], "caution": "The crystal's structure or ground state is in some doubt; see the notes after the results.", "structure": {"cell": {"a": 5.928, "b": 29.563, "c": 4.187}, "sites": [["Ba", "4i", 0, 0.1998, 0], ["Ba", "4i", 0, 0.4012, 0], ["Ca", "2a", 0, 0, 0], ["Zr", "2c", 0.5, 0, 0.5], ["Zr", "4j", 0, 0.0982, 0.5], ["Zr", "4j", 0, 0.3005, 0.5], ["O", "2b", 0.5, 0, 0], ["O", "4f", 0.25, 0.25, 0.5], ["O", "4i", 0, 0.0955, 0], ["O", "4i", 0, 0.3002, 0], ["O", "8q", 0.247, 0.0487, 0.5], ["O", "8q", 0.2493, 0.1493, 0.5]], "relaxed_in": "r²SCAN", "starting_structure": "a calculated one from the Alexandria database"}, "values": {"filled_shells": {"Ba 5p": {"electrons_per_atom": 5.9, "centre_eV": -10.71, "lower_mark_eV": -10.9, "upper_mark_eV": -9.9}, "Zr 4d": {"electrons_per_atom": 1.8, "centre_eV": -2.82, "lower_mark_eV": -4.0, "upper_mark_eV": -1.7}, "O 2p": {"electrons_per_atom": 5.1, "centre_eV": -1.74, "lower_mark_eV": -3.4, "upper_mark_eV": -0.5}}, "shares_within_0.3_eV_of_the_valence_band_top_percent": {"O 2p": 97, "Ba 5d": 1, "the rest": 1}, "shares_within_0.3_eV_of_the_conduction_band_bottom_percent": {"Zr 4d": 85, "Ba 5d": 10, "Ca 3d": 2, "O 2p": 2, "the rest": 1}, "shares_of_the_highest_filled_state_percent": {"O 2p": 99, "the rest": 1}, "shares_of_the_lowest_empty_state_percent": {"Zr 4d": 85, "Ba 5d": 12, "Ca 3d": 3}}, "ground_state": {"method": "r²SCAN", "program": "our DFT code", "energy_above_hull_meV_per_atom": 41, "magnetic_order": "none"}, "notes_on_the_results": {"notes": ["The highest energy at which Ba 5p holds most of the states is −10.51 eV, and the next band begins 6.60 eV above that.", "The remaining notes are on the crystal's structure and ground state.", "Another structure of this formula, one from the Materials Project in space group I-42m, lies 12 meV per atom below the crystal."]}, "run_times": {"this_property": ["Our DFT code, r²SCAN single point with density of states, 2 runs (25 atoms, 150 k-points, 1,300-point k-mesh for the density of states): 60 s to 1.9 min each on 16 vCPUs.", "Of these, the runs added for the analysis of the shells (methods run: r²SCAN) used 16 vCPU-minutes.", "Of these, the runs added for the analysis of the band edges (methods run: r²SCAN) used 30 vCPU-minutes.", "A calculation may also rest on runs that weren't added for it."]}}